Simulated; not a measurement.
{"formula": "MnGaAm2O6", "space_group": "P2_1/c", "property": "magnetic ground state among collinear orders", "method": {"name": "r²SCAN+U (U = 1.7 eV on Mn)", "program": "dft", "known_error": "On oxides and halides with a U in our tests, it told rightly whether a magnet has a net moment or is an antiferromagnet in 158 of 184, missed measured ordered moments by 0.3 μB on average, and gave an order to 10 of 11 that really have none."}, "notes": ["The moments are spins alone, and a site's is that within a sphere whose radius is about 0.4 of its atom's shortest bond.", "A label such as O2 counts that element's sites, in the structure's order.", "The values with spin–orbit coupling rest on a further run, with no atom moved and the spins started along c. All the others leave it out.", "Nearly all the compounds of Am from which the hull is built are copies of like elements' compounds, so a missing competing phase is likelier than usual.", "A partly filled 5f shell has several states in r²SCAN, and a calculation can end in one that is up to 0.1 eV per atom above the lowest, with another gap and another ranking of the magnetic orders. In our tests against measurement, r²SCAN bound trivalent americium too weakly, by about 0.8 eV for each Am atom, and tetravalent by 0.4. So it can make americium divalent where it really isn't.", "The moments on americium are the spins alone, without the orbital moment. In trivalent americium, the usual kind, the orbital moment cancels the spin, so americium may really have no moment.", "r²SCAN puts the filled 5f levels of americium too high and the empty ones too low, so the real gap may be much wider than r²SCAN's, as it was by 1.5 to 2 eV in our tests of three dioxides.", "The ground state's two gaps alone don't show whether spin–orbit coupling has inverted the bands.", "With spin–orbit coupling a gap in r²SCAN+U is usually too narrow, unless the bands are inverted, so it needn't be nearer the real one than the gap without."], "caution": "Some of these results are doubtful; see the notes after them.", "structure": {"cell": {"a": 5.406, "b": 5.701, "c": 9.3, "beta": 124.91}, "sites": [["Mn", "2a", 0, 0, 0], ["Ga", "2d", 0.5, 0, 0.5], ["Am", "4e", 0.2582, 0.0549, 0.7505], ["O", "4e", 0.1678, 0.0197, 0.2458], ["O", "4e", 0.2461, 0.6745, 0.04], ["O", "4e", 0.3372, 0.1876, 0.0354]], "relaxed_in": "r²SCAN+U (U = 1.7 eV on Mn)", "starting_structure": "a guess, made by putting other elements into another crystal's structure, with its cell estimated from like compounds, by learned potentials and a fit to DFT's volumes"}, "values": {"magnetic_order": "ferrimagnetic", "kind_of_order_is_decided_in_this_method": true, "net_moment_μB_per_formula_unit": 8.0, "magnetisation_T": 0.79, "site_moments_μB": {"Mn": -3.3, "Am": 5.41, "O2": -0.08, "O3": -0.03}, "with_spin_orbit": {"sizes_of_spin_moments_μB": {"Mn": 3.29, "Am": 5.24}, "net_spin_moment_μB_per_formula_unit": 7.69}, "without_it_on_the_same_k_points": {"sizes_of_spin_moments_μB": {"Mn": 3.3, "Am": 5.41}, "net_spin_moment_μB_per_formula_unit": 8.0}, "list_of_orders": [{"order": "the ground state's order (spins opposed in all of the Am–Mn pairs at 3.19 Å, all at 3.31 Å, none of the Am–Am pairs at 3.87 Å, none at 5.18 Å and none at 5.22 Å)", "energy_meV_per_magnetic_atom": -16.0}, {"order": "spins opposed in all of the Am–Mn pairs at 3.19 Å, none at 3.31 Å, 3/4 of the Am–Am pairs at 3.87 Å, none at 5.18 Å and all at 5.22 Å", "energy_meV_per_magnetic_atom": -9.7}, {"order": "spins opposed in 3/4 of the Am–Mn pairs at 3.19 Å, 3/4 at 3.31 Å, half of the Am–Am pairs at 3.87 Å, half at 5.18 Å and half at 5.22 Å", "energy_meV_per_magnetic_atom": -7.8}, {"order": "spins opposed in half of the Am–Mn pairs at 3.19 Å, half at 3.31 Å, half of the Am–Am pairs at 3.87 Å, all at 5.18 Å and all at 5.22 Å", "energy_meV_per_magnetic_atom": -2.1}, {"order": "parallel spins", "energy_meV_per_magnetic_atom": 0}]}, "ground_state": {"method": "r²SCAN+U", "program": "dft", "energy_above_hull_meV_per_atom": 50}, "notes_on_the_results": {"notes": ["By their coarse meshes of k-points, the list's energies can be several meV off.", "Spins are opposed in all of the Am–Mn pairs at 3.18 Å and in all at 3.30 Å. The pairs that O bridges at over 140° are Am–O–Am at 5.15 Å (158°) and 5.20 Å (156°), all parallel.", "This is the lowest state found from 19 collinear starts. The list's distances and energies, per Mn or Am atom, are from rougher runs with fewer k-points, on the structure relaxed from parallel spins. With the two compared states relaxed and with the full k-points, this state lies 17.0 meV per Mn or Am atom below parallel spins. The list leaves out further states, from −4.8 up.", "The electrons with a U may settle in several states, and this is the lowest that a search found in this cell."]}}